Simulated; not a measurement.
{"series": "Binding of L, with a charge of −3, to give Ce(III) with 1 × L, at a net charge of 0", "what_changes": "the ligand L", "about": "These values are gathered from the members' own records, and the series may have further members that aren't given here. A pair of members is compared in the methods that have both. The methods disagree on it if two put it in opposite orders, each by more than any stated margin, and it's otherwise too close to tell if one is within that margin. Signs are counted likewise. A percentage is null where the mean size is within the margin. Agreement between methods doesn't show that they're right.", "quantities": [{"quantity": "log₁₀ K of binding, with 12 outer waters", "methods_and_checks": ["Single points in def2-TZVPD and SMD water, with any CCSD(T) in a local approximation (DLPNO) and near its basis limit, on B3LYP-D4's structures and vibrations of the lowest forms that a learned potential proposed, at 25 °C. Any CCSD(T) has ωB97M-V's outer waters. All methods share their arrangements, which scatter by about 6 kJ/mol a solute, so small differences between members may be chance. Against 553 binding constants that were measured, or follow from measured constants, ωB97M-V's values with 12 outer waters were 2.5 powers of ten off on average (50% of their mean size), with a mean error of +1.8. The other methods' average misses were: PBE0-D3(BJ) 3.3, r²SCAN-D4 2.9, CCSD(T) 2.5 (on 131). Between like-charged cases that differ only in the ion or the ligand, the 2741 changes were off by 67% of their measured mean size, and 92% of the 1754 of a power of ten or more had the right sign. Within one oxidation state, the 2708 changes were off by 67% of their measured mean size, and 92% of the 1736 of a power of ten or more had the right sign. The check of ωB97M-V, whose marks were 2 powers of ten, 50% and 85%, was missed."], "members": [{"member": "citrate, as C₆H₅O₇³⁻", "note": "[Ce(H₂O)₈]³⁺ + C₆H₅O₇³⁻ ⇌ [Ce(C₆H₅O₇)(H₂O)₆] + 2 H₂O.", "ωB97M-V": 10.8, "PBE0-D3(BJ)": 12.8, "r²SCAN-D4": 13.3}, {"member": "nitrilotriacetate, as C₆H₆NO₆³⁻", "note": "[Ce(H₂O)₈]³⁺ + C₆H₆NO₆³⁻ ⇌ [Ce(C₆H₆NO₆)(H₂O)₅] + 3 H₂O.", "ωB97M-V": 15.7, "PBE0-D3(BJ)": 16.1, "r²SCAN-D4": 17.1}], "agreement": {"margin": 0.5, "all methods": {"on_each_member's_sign": {"agree": 2, "disagree": 0}, "on_each_pair's_order": {"agree": 1, "disagree": 0}}, "PBE0-D3(BJ) against ωB97M-V": {"on_each_member's_sign": {"agree": 2, "disagree": 0}, "on_each_pair's_order": {"agree": 1, "disagree": 0}, "mean_difference": 1.2, "mean_absolute_difference_as_percent_of_the_mean_size": 9.1, "mean_absolute_difference_in_changes_between_members_as_percent_of_their_mean_size": 32.7}, "r²SCAN-D4 against ωB97M-V": {"on_each_member's_sign": {"agree": 2, "disagree": 0}, "on_each_pair's_order": {"agree": 1, "disagree": 0}, "mean_difference": 1.95, "mean_absolute_difference_as_percent_of_the_mean_size": 14.7, "mean_absolute_difference_in_changes_between_members_as_percent_of_their_mean_size": 22.4}}}, {"quantity": "log₁₀ K of binding, with no outer waters", "methods_and_checks": ["Single points in def2-TZVPD and SMD water, with any CCSD(T) in a local approximation (DLPNO) and near its basis limit, on B3LYP-D4's structures and vibrations of the lowest forms that a learned potential proposed, at 25 °C. Each species' form was chosen by ωB97M-V, allowing for outer waters, and so needn't be its lowest without them, or in another method. Against 553 binding constants that were measured, or follow from measured constants, ωB97M-V's values with no outer waters were 9.3 powers of ten off on average (185% of their mean size), with a mean error of +9.3. The other methods' average misses were: PBE0-D3(BJ) 10.0, r²SCAN-D4 10.1, LC-ωPBE-D3(BJ) 10.4, CCSD(T) 9.1 (on 188). Between like-charged cases that differ only in the ion or the ligand, the 2741 changes were off by 121% of their measured mean size, and 93% of the 1754 of a power of ten or more had the right sign. Within one oxidation state, the 2708 changes were off by 120% of their measured mean size, and 93% of the 1736 of a power of ten or more had the right sign. The check of ωB97M-V, whose marks were 2 powers of ten, 50% and 85%, was missed."], "members": [{"member": "citrate, as C₆H₅O₇³⁻", "note": "[Ce(H₂O)₈]³⁺ + C₆H₅O₇³⁻ ⇌ [Ce(C₆H₅O₇)(H₂O)₆] + 2 H₂O.", "ωB97M-V": 19.8, "PBE0-D3(BJ)": 20.1, "r²SCAN-D4": 20.9, "LC-ωPBE-D3(BJ)": 19.8}, {"member": "nitrilotriacetate, as C₆H₆NO₆³⁻", "note": "[Ce(H₂O)₈]³⁺ + C₆H₆NO₆³⁻ ⇌ [Ce(C₆H₆NO₆)(H₂O)₅] + 3 H₂O.", "ωB97M-V": 29.3, "PBE0-D3(BJ)": 29.1, "r²SCAN-D4": 29.5, "LC-ωPBE-D3(BJ)": 29.9}], "agreement": {"margin": 0.5, "all methods": {"on_each_member's_sign": {"agree": 2, "disagree": 0}, "on_each_pair's_order": {"agree": 1, "disagree": 0}}, "PBE0-D3(BJ) against ωB97M-V": {"on_each_member's_sign": {"agree": 2, "disagree": 0}, "on_each_pair's_order": {"agree": 1, "disagree": 0}, "mean_difference": 0.05, "mean_absolute_difference_as_percent_of_the_mean_size": 1.0, "mean_absolute_difference_in_changes_between_members_as_percent_of_their_mean_size": 5.3}, "r²SCAN-D4 against ωB97M-V": {"on_each_member's_sign": {"agree": 2, "disagree": 0}, "on_each_pair's_order": {"agree": 1, "disagree": 0}, "mean_difference": 0.65, "mean_absolute_difference_as_percent_of_the_mean_size": 2.6, "mean_absolute_difference_in_changes_between_members_as_percent_of_their_mean_size": 9.5}, "LC-ωPBE-D3(BJ) against ωB97M-V": {"on_each_member's_sign": {"agree": 2, "disagree": 0}, "on_each_pair's_order": {"agree": 1, "disagree": 0}, "mean_difference": 0.3, "mean_absolute_difference_as_percent_of_the_mean_size": 1.2, "mean_absolute_difference_in_changes_between_members_as_percent_of_their_mean_size": 6.3}}}, {"quantity": "the product's shortest bond from the centre to that ligand, in Å", "methods_and_checks": ["B3LYP-D4 in C-PCM water, with no outer waters. Each species' form was chosen by ωB97M-V, allowing for outer waters, and so needn't be its lowest without them, or in another method."], "members": [{"member": "citrate, as C₆H₅O₇³⁻", "note": "In [Ce(C₆H₅O₇)(H₂O)₆].", "B3LYP-D4": 2.436}, {"member": "nitrilotriacetate, as C₆H₆NO₆³⁻", "note": "In [Ce(C₆H₆NO₆)(H₂O)₅].", "B3LYP-D4": 2.452}]}]}